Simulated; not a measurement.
{"formula": "Sr2NiRhO5", "space_group": "Cc", "property": "effective masses", "method": {"name": "r²SCAN+U without spin–orbit coupling or phonons, as the bare bands' conductivity masses, averaged over each edge's carriers at 300 K", "program": "The DFT code and BoltzTraP2 26.3.1"}, "notes": ["A carrier's mass is the harmonic mean over directions.", "The distance to the next band is the least at one k-point, among the states within 0.1 eV of the edge.", "The moments are held in their order, which a real crystal may have lost at 300 K. Another order, even of nearly the same energy, can halve or double a heavy mass.", "Values are capped at 50 mₑ. A heavier mass is only rough, and the interpolation's noise can make it far too light.", "These masses can depend strongly on the U, and with the same U two codes differed by a quarter in one of our tests. Real carriers in such a crystal may hop as small polarons, which are left out.", "Coordinates of k are in the reciprocal axes of the conventional cell.", "The remaining notes are on the crystal's structure and ground state.", "r²SCAN+U can choose the wrong magnetic order, or give one to a crystal that really has none.", "With a U, an order of the d orbitals can distort a crystal far more than it really does."], "caution": "Some of these results are doubtful; see the notes after them.", "values": {"electron_mass_mₑ": 2.8, "electron_masses_by_direction_mₑ": {"along a": 1.1, "along b": 6.0, "along c": "over 50"}, "electron_density_of_states_mass_mₑ": 6.3, "effective_density_of_conduction_states_at_300_K_per_cm3": 4e+20, "conduction_bottom_at": "near k = (0.3, 0.5, 0.37)", "distance_to_the_next_conduction_band_of_its_spin_eV": 1.25, "hole_mass_mₑ": 3.8, "hole_masses_by_direction_mₑ": {"along a": 1.5, "along b": 9.0, "along c": "over 50"}, "hole_density_of_states_mass_mₑ": 8.4, "effective_density_of_valence_states_at_300_K_per_cm3": 6.1e+20, "valence_top_at": "near k = (0.26, 0.3, 0.4)", "distance_to_the_next_valence_band_of_its_spin_eV": 0.07}, "structure": {"cell": {"a": 3.28, "b": 13.552, "c": 10.466, "beta": 90.38}, "sites": [["Sr", "4a", 0, 0.1002, 0], ["Sr", "4a", 0.0013, 0.1394, 0.3716], ["Ni", "4a", 0.0118, 0.4624, 0.2231], ["Rh", "4a", 0.0117, 0.2122, 0.6532], ["O", "4a", 0.0023, 0.2782, 0.034], ["O", "4a", 0.0074, 0.3616, 0.6788], ["O", "4a", 0.0153, 0.0659, 0.6278], ["O", "4a", 0.0207, 0.3103, 0.2724], ["O", "4a", 0.4933, 0.004, 0.3929]], "relaxed_in": "r²SCAN+U (U = 2.4 eV on Ni)", "starting_structure": "a calculated one from the Alexandria database"}, "ground_state": {"method": "r²SCAN+U", "program": "dft", "energy_above_hull_meV_per_atom": 107, "magnetic_order": "antiferromagnetic"}, "notes_on_the_results": {"notes": ["Electrons, whose edge lies at a point near k = (0.3, 0.5, 0.37): 1.12 mₑ along a, 5.99 along b and 210 along c, with a harmonic mean of 2.82. Their density-of-states mass, with all bands and valleys, is 6.34 mₑ. At the edge's own wavevector, the next band of its spin lies 1.55 eV higher. Among the states within 0.1 eV of the edge, that vertical distance falls to about 1.25 eV.", "The valence band comes within 0.02 eV of its top at a point near k = (0.25, 0.25, −0.5) too.", "Holes, whose edge lies at a point near k = (0.26, 0.3, 0.4): 1.52 mₑ along a, 8.97 along b and 78 along c, with a harmonic mean of 3.84. Their band comes within 0.02 eV of that edge at a point near k = (0.25, 0.25, −0.5). Their density-of-states mass, with all bands and valleys, is 8.42 mₑ. At the edge's own wavevector, the next band of its spin lies 0.37 eV lower. Among the states within 0.1 eV of the edge, that vertical distance falls to about 0.07 eV.", "HSE06 puts the valence top at Γ, so the holes' masses may differ from these.", "The gap of these bands, 0.24 eV, is well under HSE06's, 0.92, but HSE06 can overstate the gaps of such compounds, so either may be the nearer.", "The real crystal may be a metal, without these band edges.", "The remaining notes are on the crystal's structure and ground state.", "The crystal's relaxation began in space group Cmc2_1 with 18 atoms in the primitive cell, and didn't keep that symmetry.", "The crystal has moments on Rh, which has no U, and in our tests on such compounds so narrow a gap in r²SCAN+U was typically a seventh of HSE06's.", "The ground state leaves out spin–orbit coupling, which is strong on Rh, and can change or remove the moments, and with them the order and any gap."], "on_the_method": {"known_error": "We have no test on magnets or on bands as narrow as its holes', whose masses depend strongly on the functional and the U, and whose real carriers often hop as small polarons."}}, "run_times": {"this_property": ["r²SCAN+U single point with band energies, 6 runs (18 atoms, 192 k-points, spin-polarised): from 56 s (bands at 2 k-points) to 3.3 min (bands at 320 k-points) on 16 vCPUs, summing to 12 min.", "BoltzTraP2, band interpolation and Boltzmann transport (18 atoms, 10 bands, 657 irreducible k-points): 10 s on 4 vCPUs (AMD EPYC).", "Together these used 3.3 vCPU-hours."]}}